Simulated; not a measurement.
{"formula": "CaAl2Si6O16", "space_group": "P1", "property": "orbital make-up of the electronic states", "method": {"name": "r²SCAN, with Löwdin's projections of the states", "program": "our DFT code", "known_error": "In our tests on 61 crystals, our DFT code and VASP agreed within 0.05 eV on a centre and 1 point on a share nine times in ten, but another choice of orbitals often changes a share by 10 to 60% of itself, and typically moves a centre by 0.1 eV, or by 0.3 for an early metal's d and 0.7 for a metal's p."}, "notes": ["Our DFT code projects the states on free atoms' orbitals, made orthogonal by Löwdin's method, and our own script averages over energy, so counts and shares are approximate.", "A shell's centre is the mean energy of the middle 80% of its filled states, over all its element's atoms, and its marks are the means around their 10% and 90% points. Its count includes its share of the bonds, so a formally empty shell has one too.", "What a shell has below the lowest energy that is counted, as in the 2s bands of N, O and F, is left out, so its count can be short.", "Energies are from the valence-band top, and states are counted down to −12 eV. A shell may have gaps between its marks, so its centre is a mean and needn't be a level. Weight in a distant band can pull a mark far out, and the centre too.", "The shares of the highest filled and the lowest empty state are means over any states that are degenerate with them. Those within 0.3 eV can differ, since a flatter band nearby can outweigh that state.", "The empty d shell of Ca is projected on for the shares, and not for the counts.", "The d shell of Ca is wide enough to take in part of the neighbours' states, so its weight in the filled states can be too high.", "The remaining notes are on the crystal's structure and ground state.", "The gap in r²SCAN is typically 20 to 30% too narrow, by our tests."], "caution": "Some of these results are doubtful; see the notes after them.", "structure": {"cell": {"a": 4.846, "b": 8.372, "c": 8.674, "alpha": 89.61, "beta": 89.75, "gamma": 89.21}, "sites": [["Ca", "1a", 0.0194, 0.0132, -0.0132], ["Al", "1a", 0.0005, 0.8516, 0.6662], ["Al", "1a", 0.7959, 0.717, 0.1661], ["Si", "1a", 0.0412, 0.2319, 0.6693], ["Si", "1a", 0.2878, 0.2118, 0.3312], ["Si", "1a", 0.3, 0.8496, 0.3336], ["Si", "1a", 0.5184, 0.7317, 0.8471], ["Si", "1a", 0.5586, 0.3628, 0.8394], ["Si", "1a", 0.7839, 0.3459, 0.1596], ["O", "1a", 0.0371, 0.2193, 0.2026], ["O", "1a", 0.0796, 0.8428, 0.1909], ["O", "1a", 0.1589, 0.2596, 0.4969], ["O", "1a", 0.1447, 0.8226, 0.4918], ["O", "1a", 0.2215, 0.8202, 0.8274], ["O", "1a", 0.2882, 0.2595, 0.7954], ["O", "1a", 0.4164, 0.0351, 0.3245], ["O", "1a", 0.4682, 0.5408, 0.884], ["O", "1a", 0.5308, 0.332, 0.2812], ["O", "1a", 0.5522, 0.7304, 0.3078], ["O", "1a", 0.6702, 0.8125, -0.0049], ["O", "1a", 0.6871, 0.2685, 0.9924], ["O", "1a", 0.703, 0.748, 0.6965], ["O", "1a", 0.7903, 0.3575, 0.7044], ["O", "1a", 0.8968, 0.5199, 0.1403], ["O", "1a", 0.9309, 0.0567, 0.7088]], "relaxed_in": "r²SCAN", "starting_structure": "a calculated one from the Materials Project"}, "values": {"filled_shells": {"Al 3p": {"electrons_per_atom": 0.7, "centre_eV": -3.36, "lower_mark_eV": -5.4, "upper_mark_eV": -1.1}, "Si 3p": {"electrons_per_atom": 0.9, "centre_eV": -4.87, "lower_mark_eV": -7.3, "upper_mark_eV": -2.2}, "O 2p": {"electrons_per_atom": 5.2, "centre_eV": -2.97, "lower_mark_eV": -6.7, "upper_mark_eV": -0.7}}, "shares_within_0.3_eV_of_the_valence_band_top_percent": {"O 2p": 97, "Al 3p": 1, "Si 3p": 1, "the rest": 2}, "shares_within_0.3_eV_of_the_conduction_band_bottom_percent": {"Ca 3d": 9, "O 2p": 3, "Si 3p": 3, "Al 3p": 2, "the rest": 84}, "shares_of_the_highest_filled_state_percent": {"O 2p": 97, "the rest": 2}, "shares_of_the_lowest_empty_state_percent": {"Ca 3d": 6, "O 2p": 1, "Si 3p": 1, "Al 3p": 1, "the rest": 90}}, "ground_state": {"method": "r²SCAN", "program": "our DFT code", "energy_above_hull_meV_per_atom": 43, "magnetic_order": "none"}, "notes_on_the_results": {"notes": ["The rest of the states lies in shells that aren't named, such as most elements' outer s, or in no orbital, as between the atoms. At the conduction-band bottom it is so large that the named shells are a poor description. Most metals' empty p shells aren't projected on, so their neighbours' counts and shares take in part of that weight."]}, "run_times": {"this_property": ["Our DFT code, r²SCAN single point with density of states, 2 runs (25 atoms, 45 k-points, 588-point k-mesh for the density of states): 1.7 to 2.2 min each on 16 vCPUs (AMD EPYC).", "Of these, the runs added for the analysis of the shells (methods run: r²SCAN) used 35 vCPU-minutes.", "Of these, the runs added for the analysis of the band edges (methods run: r²SCAN) used 27 vCPU-minutes.", "A calculation may also rest on runs that weren't added for it."]}}